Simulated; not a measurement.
{"material": "Cd₀.₉₃₇₅Mg₀.₀₆₂₅S/In₀.₅₆₂₅Al₀.₄₃₇₅As on Cd₀.₁₂₅Mg₀.₈₇₅Se(110)", "family": "junctions between semiconductors of different families", "design": {"substrate": "Cd0.125Mg0.875Se", "face": "110", "first": "Cd0.9375Mg0.0625S", "second": "In0.5625Al0.4375As"}, "junction": "Cd₀.₉₃₇₅Mg₀.₀₆₂₅S/In₀.₅₆₂₅Al₀.₄₃₇₅As on Cd₀.₁₂₅Mg₀.₈₇₅Se(110)", "substrate": "Cd0.125Mg0.875Se", "face": "110", "method": "VASP. Each layer is strained to the substrate's lattice and relaxed in r²SCAN+rVV10. Its band edges are HSE06's, plus the shift that spin–orbit coupling gives the valence edge in r²SCAN. A superlattice of the two, relaxed in r²SCAN, lines them up. An alloy's conduction edge is the centre of its lowest unfolded valley. Its valence edge comes from the centre of its cell's three top levels, split again by the standard three-band formula, with its parents' calculated splitting under this strain and the cell's own strength of spin–orbit coupling.", "check_against_measurements": {"summary": "Against 14 measured junctions between families, the barrier for holes missed by 0.38 eV on average and by up to 0.75. Ten have germanium or its tin alloy as one side, six of them from one laboratory, and all ten steps came out too large in size. Only two join a III–V to a II–VI, and both came out about 0.2 eV too small. The other two, with silicon and copper chloride, came out 0.6 eV too small, and silicon-rich layers were left out of these rules after that was seen. Ten were measured on (001), where the offset depends on the interface's make-up, and all were calculated on (110). Barriers for electrons missed by 0.34 on average, their changes were no better than predicting none, and the gaps weren't scored.", "properties": {"barrier for holes": {"bar": "missed, with values 0.38 eV off on average against a bar of 0.34, though its error in a change is 0.17 where predicting no change has 0.49", "least_change_taken_as_resolved": "0.65 eV"}}, "failed": {"barrier for electrons": "an error in a change of 0.34 eV, against a bar of 0.17 and 0.33 for predicting no change"}}, "limits": "The atoms are at rest and the interfaces abrupt. Each layer is taken as coherent and uniform, whether or not it could be grown so. This method's gaps are mostly too small, by up to about 0.3 eV in cubic III–V compounds, 0.5 in cubic II–VI ones and 0.9 in ZnO, so it can close a narrow gap that is really open. Real interfaces between families mix and dope each other, which is left out. Against the centre of the top levels in cells of 256 atoms, in r²SCAN without spin–orbit coupling, an alloy's valence edge was mostly within 0.04 eV, but up to 0.12 too low in alloys of very unlike anions, whose highest, partly localised level lay up to 0.18 above it. The small cell also mixes the valleys, so the conduction edge can lie 0.3 eV above the cell's lowest level, and is then uncertain by about 0.1.", "definition": "A barrier is the step in energy that a carrier meets in passing from the first layer into the second, as the mean of the superlattice's two interfaces. For electrons it is the second layer's conduction edge less the first's, and for holes the first layer's valence edge less the second's.", "barriers_eV": {"HSE06": {"electrons": 0.355, "holes": -1.216}, "HSE06 with spin–orbit coupling": {"electrons": 0.355, "holes": -1.287}}, "alignment_as_calculated": "of type II, with electrons in the first layer and holes in the second, whose edges lie 0.79 eV apart, though its smaller barrier is near enough to zero for the method's error to change the type", "first_layer": {"material": "Cd0.9375Mg0.0625S", "cell": "one special quasirandom structure of 32 atoms", "unstrained_a_by_Vegards_law_A": 5.849, "mean_strain_in_plane_percent": 1.85, "strain_along_growth_axis_percent": -1.9, "mean_tensile_stress_in_plane_GPa": 1.7, "mean_bond_lengths_A": {"Cd–S": 2.554, "Mg–S": 2.471}, "band_gap_eV": {"HSE06": 2.084, "HSE06 with spin–orbit coupling": 2.082}, "HSE06_valleys_above_conduction_edge_eV": {"Γ": [0.0], "L": [1.83, 1.83, 2.03, 2.03], "X": [2.3, 2.3, 2.27], "Δ": [2.41, 2.41, 2.38]}, "splitting_of_top_two_valence_bands_from_its_parents_under_this_strain_eV": 0.137, "small_cells_own_highest_level_above_the_valence_edge_eV": 0.001, "structure_before_relaxing": {"cell_A": [[8.424, 0.0, 0.0], [0.0, 11.914, 0.0], [0.0, 0.0, 8.181]], "symbols": ["Cd", "S", "Cd", "S", "Cd", "S", "Cd", "S", "Cd", "S", "Cd", "S", "Cd", "S", "Cd", "S", "Cd", "S", "Cd", "S", "Cd", "S", "Cd", "S", "Cd", "S", "Cd", "S", "Cd", "S", "Mg", "S"], "positions_A": [[0.0, 0.0, 1.023], [0.0, 1.489, 3.068], [2.106, 2.978, 3.068], [2.106, 4.468, 1.023], [0.0, 0.0, 5.113], [0.0, 1.489, 7.159], [2.106, 2.978, 7.159], [2.106, 4.468, 5.113], [0.0, 5.957, 1.023], [0.0, 7.446, 3.068], [2.106, 8.936, 3.068], [2.106, 10.425, 1.023], [0.0, 5.957, 5.113], [0.0, 7.446, 7.159], [2.106, 8.936, 7.159], [2.106, 10.425, 5.113], [4.212, 0.0, 1.023], [4.212, 1.489, 3.068], [6.318, 2.978, 3.068], [6.318, 4.468, 1.023], [4.212, 0.0, 5.113], [4.212, 1.489, 7.159], [6.318, 2.978, 7.159], [6.318, 4.468, 5.113], [4.212, 5.957, 1.023], [4.212, 7.446, 3.068], [6.318, 8.936, 3.068], [6.318, 10.425, 1.023], [4.212, 5.957, 5.113], [4.212, 7.446, 7.159], [6.318, 8.936, 7.159], [6.318, 10.425, 5.113]]}, "structure_after_relaxing": {"cell_A": [[8.424, 0.0, 0.0], [0.0, 11.914, 0.0], [0.0, 0.0, 8.114]], "symbols": ["Cd", "S", "Cd", "S", "Cd", "S", "Cd", "S", "Cd", "S", "Cd", "S", "Cd", "S", "Cd", "S", "Cd", "S", "Cd", "S", "Cd", "S", "Cd", "S", "Cd", "S", "Cd", "S", "Cd", "S", "Mg", "S"], "positions_A": [[-0.014, -0.041, 1.009], [-0.004, 1.499, 3.043], [2.106, 2.955, 3.043], [2.106, 4.505, 1.01], [-0.014, -0.041, 5.077], [-0.001, 1.51, 7.1], [2.106, 2.954, 7.1], [2.106, 4.505, 5.075], [-0.005, 5.95, 0.999], [-0.0, 7.472, 3.043], [2.106, 8.912, 3.043], [2.106, 10.447, 1.012], [-0.005, 5.95, 5.087], [-0.058, 7.522, 7.1], [2.106, 8.898, 7.1], [2.106, 10.447, 5.074], [4.226, -0.041, 1.009], [4.216, 1.499, 3.043], [6.318, 2.954, 3.043], [6.318, 4.495, 1.014], [4.226, -0.041, 5.077], [4.213, 1.51, 7.1], [6.318, 2.955, 7.1], [6.318, 4.495, 5.072], [4.217, 5.95, 0.999], [4.213, 7.472, 3.043], [6.318, 8.923, 3.043], [6.318, 10.396, 0.956], [4.217, 5.95, 5.087], [4.27, 7.522, 7.1], [6.318, 8.918, 7.1], [6.318, 10.396, 5.129]]}}, "second_layer": {"material": "In0.5625Al0.4375As", "cell": "one special quasirandom structure of 32 atoms", "unstrained_a_by_Vegards_law_A": 5.902, "mean_strain_in_plane_percent": 0.93, "strain_along_growth_axis_percent": -0.82, "mean_tensile_stress_in_plane_GPa": 1.4, "mean_bond_lengths_A": {"Al–As": 2.481, "In–As": 2.634}, "band_gap_eV": {"HSE06": 1.223, "HSE06 with spin–orbit coupling": 1.149}, "HSE06_valleys_above_conduction_edge_eV": {"Γ": [0.0], "L": [0.64, 0.65, 0.79, 0.79], "X": [0.84, 0.84, 0.76], "Δ": [0.93, 0.93, 0.87]}, "splitting_of_top_two_valence_bands_from_its_parents_under_this_strain_eV": 0.076, "small_cells_own_highest_level_above_the_valence_edge_eV": 0.04, "structure_before_relaxing": {"cell_A": [[8.424, 0.0, 0.0], [0.0, 11.914, 0.0], [0.0, 0.0, 8.3]], "symbols": ["In", "As", "In", "As", "In", "As", "Al", "As", "In", "As", "In", "As", "In", "As", "In", "As", "In", "As", "Al", "As", "Al", "As", "Al", "As", "Al", "As", "In", "As", "Al", "As", "Al", "As"], "positions_A": [[0.0, 0.0, 1.038], [0.0, 1.489, 3.113], [2.106, 2.978, 3.113], [2.106, 4.468, 1.038], [0.0, 0.0, 5.188], [0.0, 1.489, 7.263], [2.106, 2.978, 7.263], [2.106, 4.468, 5.188], [0.0, 5.957, 1.038], [0.0, 7.446, 3.113], [2.106, 8.936, 3.113], [2.106, 10.425, 1.038], [0.0, 5.957, 5.188], [0.0, 7.446, 7.263], [2.106, 8.936, 7.263], [2.106, 10.425, 5.188], [4.212, 0.0, 1.038], [4.212, 1.489, 3.113], [6.318, 2.978, 3.113], [6.318, 4.468, 1.038], [4.212, 0.0, 5.188], [4.212, 1.489, 7.263], [6.318, 2.978, 7.263], [6.318, 4.468, 5.188], [4.212, 5.957, 1.038], [4.212, 7.446, 3.113], [6.318, 8.936, 3.113], [6.318, 10.425, 1.038], [4.212, 5.957, 5.188], [4.212, 7.446, 7.263], [6.318, 8.936, 7.263], [6.318, 10.425, 5.188]]}, "structure_after_relaxing": {"cell_A": [[8.424, 0.0, 0.0], [0.0, 11.914, 0.0], [0.0, 0.0, 8.278]], "symbols": ["In", "As", "In", "As", "In", "As", "Al", "As", "In", "As", "In", "As", "In", "As", "In", "As", "In", "As", "Al", "As", "Al", "As", "Al", "As", "Al", "As", "In", "As", "Al", "As", "Al", "As"], "positions_A": [[-0.041, 0.052, 0.997], [-0.108, 1.614, 3.104], [2.157, 2.995, 3.119], [2.213, 4.474, 0.926], [-0.036, 0.046, 5.21], [0.001, 1.727, 7.24], [2.155, 3.006, 7.227], [2.205, 4.5, 5.283], [-0.037, 5.892, 0.995], [0.005, 7.427, 3.112], [2.168, 8.9, 3.129], [2.11, 10.46, 1.037], [-0.036, 5.893, 5.209], [-0.105, 7.542, 7.23], [2.164, 8.901, 7.223], [2.215, 10.55, 5.176], [4.245, 0.043, 1.0], [4.327, 1.474, 3.202], [6.269, 2.991, 3.12], [6.203, 4.363, 1.033], [4.244, 0.043, 5.21], [4.214, 1.588, 7.145], [6.272, 2.998, 7.227], [6.216, 4.388, 5.174], [4.244, 5.891, 1.002], [4.216, 7.225, 3.105], [6.264, 8.897, 3.127], [6.304, 10.343, 0.929], [4.245, 5.896, 5.205], [4.328, 7.339, 7.241], [6.27, 8.903, 7.225], [6.203, 10.434, 5.285]]}}, "superlattice_before_relaxing": {"cell_A": [[8.424, 0.0, 0.0], [0.0, 11.914, 0.0], [0.0, 0.0, 32.785]], "symbols": ["Cd", "S", "Cd", "S", "Cd", "S", "Cd", "S", "Cd", "S", "Cd", "S", "Cd", "S", "Cd", "S", "Cd", "S", "Cd", "S", "Cd", "S", "Cd", "S", "Cd", "S", "Cd", "S", "Cd", "S", "Mg", "S", "Cd", "S", "Cd", "S", "Cd", "S", "Cd", "S", "Cd", "S", "Cd", "S", "Cd", "S", "Cd", "S", "Cd", "S", "Cd", "S", "Cd", "S", "Cd", "S", "Cd", "S", "Cd", "S", "Cd", "S", "Mg", "S", "In", "As", "In", "As", "In", "As", "Al", "As", "In", "As", "In", "As", "In", "As", "In", "As", "In", "As", "Al", "As", "Al", "As", "Al", "As", "Al", "As", "In", "As", "Al", "As", "Al", "As", "In", "As", "In", "As", "In", "As", "Al", "As", "In", "As", "In", "As", "In", "As", "In", "As", "In", "As", "Al", "As", "Al", "As", "Al", "As", "Al", "As", "In", "As", "Al", "As", "Al", "As"], "positions_A": [[8.41, 11.873, 1.009], [8.421, 1.499, 3.043], [2.106, 2.955, 3.043], [2.106, 4.505, 1.01], [8.41, 11.873, 5.077], [8.423, 1.51, 7.1], [2.106, 2.954, 7.1], [2.106, 4.505, 5.075], [8.42, 5.95, 0.999], [8.424, 7.472, 3.043], [2.106, 8.912, 3.043], [2.106, 10.447, 1.012], [8.42, 5.95, 5.087], [8.367, 7.522, 7.1], [2.106, 8.898, 7.1], [2.106, 10.447, 5.074], [4.226, 11.873, 1.009], [4.216, 1.499, 3.043], [6.318, 2.954, 3.043], [6.318, 4.495, 1.014], [4.226, 11.873, 5.077], [4.213, 1.51, 7.1], [6.318, 2.955, 7.1], [6.318, 4.495, 5.072], [4.217, 5.95, 0.999], [4.213, 7.472, 3.043], [6.318, 8.923, 3.043], [6.318, 10.396, 0.956], [4.217, 5.95, 5.087], [4.27, 7.522, 7.1], [6.318, 8.918, 7.1], [6.318, 10.396, 5.129], [8.41, 11.873, 9.123], [8.421, 1.499, 11.157], [2.106, 2.955, 11.157], [2.106, 4.505, 9.125], [8.41, 11.873, 13.191], [8.423, 1.51, 15.214], [2.106, 2.954, 15.214], [2.106, 4.505, 13.19], [8.42, 5.95, 9.113], [8.424, 7.472, 11.157], [2.106, 8.912, 11.157], [2.106, 10.447, 9.127], [8.42, 5.95, 13.201], [8.367, 7.522, 15.215], [2.106, 8.898, 15.214], [2.106, 10.447, 13.188], [4.226, 11.873, 9.123], [4.216, 1.499, 11.157], [6.318, 2.954, 11.157], [6.318, 4.495, 9.128], [4.226, 11.873, 13.191], [4.213, 1.51, 15.214], [6.318, 2.955, 15.214], [6.318, 4.495, 13.186], [4.217, 5.95, 9.113], [4.213, 7.472, 11.157], [6.318, 8.923, 11.157], [6.318, 10.396, 9.071], [4.217, 5.95, 13.201], [4.27, 7.522, 15.214], [6.318, 8.918, 15.215], [6.318, 10.396, 13.244], [8.383, 0.052, 17.225], [8.316, 1.614, 19.333], [2.157, 2.995, 19.347], [2.213, 4.474, 17.155], [8.388, 0.046, 21.439], [0.001, 1.727, 23.469], [2.155, 3.006, 23.456], [2.205, 4.5, 21.511], [8.388, 5.892, 17.224], [0.005, 7.427, 19.341], [2.168, 8.9, 19.357], [2.11, 10.46, 17.266], [8.389, 5.893, 21.438], [8.32, 7.542, 23.459], [2.164, 8.901, 23.451], [2.215, 10.55, 21.405], [4.245, 0.043, 17.229], [4.327, 1.474, 19.43], [6.269, 2.991, 19.348], [6.203, 4.363, 17.262], [4.244, 0.043, 21.438], [4.214, 1.588, 23.374], [6.272, 2.998, 23.456], [6.216, 4.388, 21.403], [4.244, 5.891, 17.231], [4.216, 7.225, 19.334], [6.264, 8.897, 19.356], [6.304, 10.343, 17.158], [4.245, 5.896, 21.434], [4.328, 7.339, 23.47], [6.27, 8.903, 23.454], [6.203, 10.434, 21.514], [8.383, 0.052, 25.503], [8.316, 1.614, 27.611], [2.157, 2.995, 27.626], [2.213, 4.474, 25.433], [8.388, 0.046, 29.717], [0.001, 1.727, 31.747], [2.155, 3.006, 31.734], [2.205, 4.5, 29.789], [8.388, 5.892, 25.502], [0.005, 7.427, 27.619], [2.168, 8.9, 27.635], [2.11, 10.46, 25.544], [8.389, 5.893, 29.716], [8.32, 7.542, 31.737], [2.164, 8.901, 31.729], [2.215, 10.55, 29.683], [4.245, 0.043, 25.507], [4.327, 1.474, 27.708], [6.269, 2.991, 27.626], [6.203, 4.363, 25.54], [4.244, 0.043, 29.716], [4.214, 1.588, 31.652], [6.272, 2.998, 31.734], [6.216, 4.388, 29.681], [4.244, 5.891, 25.509], [4.216, 7.225, 27.612], [6.264, 8.897, 27.634], [6.304, 10.343, 25.436], [4.245, 5.896, 29.712], [4.328, 7.339, 31.748], [6.27, 8.903, 31.732], [6.203, 10.434, 29.792]]}, "superlattice_after_relaxing": {"cell_A": [[8.424, 0.0, 0.0], [0.0, 11.914, 0.0], [0.0, 0.0, 32.785]], "symbols": ["Cd", "S", "Cd", "S", "Cd", "S", "Cd", "S", "Cd", "S", "Cd", "S", "Cd", "S", "Cd", "S", "Cd", "S", "Cd", "S", "Cd", "S", "Cd", "S", "Cd", "S", "Cd", "S", "Cd", "S", "Mg", "S", "Cd", "S", "Cd", "S", "Cd", "S", "Cd", "S", "Cd", "S", "Cd", "S", "Cd", "S", "Cd", "S", "Cd", "S", "Cd", "S", "Cd", "S", "Cd", "S", "Cd", "S", "Cd", "S", "Cd", "S", "Mg", "S", "In", "As", "In", "As", "In", "As", "Al", "As", "In", "As", "In", "As", "In", "As", "In", "As", "In", "As", "Al", "As", "Al", "As", "Al", "As", "Al", "As", "In", "As", "Al", "As", "Al", "As", "In", "As", "In", "As", "In", "As", "Al", "As", "In", "As", "In", "As", "In", "As", "In", "As", "In", "As", "Al", "As", "Al", "As", "Al", "As", "Al", "As", "In", "As", "Al", "As", "Al", "As"], "positions_A": [[8.418, 11.895, 0.878], [8.412, 1.345, 3.061], [2.1, 2.779, 3.004], [2.119, 4.336, 0.922], [8.407, 11.699, 5.074], [8.42, 1.351, 7.086], [2.108, 2.796, 7.05], [2.107, 4.349, 5.02], [8.414, 5.873, 0.898], [8.427, 7.292, 3.031], [2.101, 8.75, 3.002], [2.109, 10.393, 1.037], [8.418, 5.79, 5.083], [8.36, 7.364, 7.085], [2.108, 8.733, 7.074], [2.106, 10.274, 5.043], [4.205, 11.903, 0.872], [4.219, 1.353, 3.046], [6.318, 2.793, 2.981], [6.304, 4.32, 0.882], [4.227, 11.702, 5.057], [4.215, 1.348, 7.074], [6.315, 2.804, 7.05], [6.315, 4.339, 5.008], [4.221, 5.897, 0.849], [4.207, 7.296, 2.994], [6.32, 8.738, 2.978], [6.298, 10.313, 0.913], [4.216, 5.801, 5.063], [4.274, 7.353, 7.093], [6.314, 8.757, 7.056], [6.315, 10.213, 5.07], [8.409, 11.715, 9.113], [8.418, 1.323, 11.16], [2.106, 2.78, 11.109], [2.108, 4.341, 9.082], [8.415, 11.705, 13.212], [8.415, 1.447, 15.173], [2.116, 2.917, 15.253], [2.106, 4.348, 13.123], [8.417, 5.783, 9.092], [8.422, 7.316, 11.126], [2.109, 8.75, 11.122], [2.108, 10.286, 9.096], [8.425, 5.776, 13.154], [8.372, 7.364, 15.172], [2.102, 8.815, 15.275], [2.111, 10.267, 13.162], [4.227, 11.718, 9.103], [4.218, 1.327, 11.149], [6.317, 2.789, 11.14], [6.316, 4.324, 9.099], [4.219, 11.711, 13.198], [4.222, 1.43, 15.171], [6.309, 2.948, 15.311], [6.318, 4.345, 13.161], [4.219, 5.793, 9.127], [4.215, 7.302, 11.194], [6.316, 8.764, 11.101], [6.316, 10.235, 9.02], [4.211, 5.772, 13.242], [4.271, 7.297, 15.366], [6.32, 8.742, 15.152], [6.31, 10.222, 13.2], [8.373, 0.068, 17.322], [8.322, 1.774, 19.316], [2.165, 3.154, 19.398], [2.221, 4.62, 17.227], [8.388, 0.211, 21.441], [0.002, 1.881, 23.482], [2.152, 3.163, 23.503], [2.205, 4.654, 21.561], [8.403, 5.974, 17.332], [0.001, 7.619, 19.356], [2.178, 9.073, 19.385], [2.111, 10.526, 17.225], [8.388, 6.048, 21.438], [8.319, 7.693, 23.469], [2.161, 9.054, 23.477], [2.214, 10.715, 21.437], [4.263, 0.062, 17.32], [4.326, 1.618, 19.438], [6.266, 3.149, 19.404], [6.194, 4.541, 17.38], [4.243, 0.206, 21.465], [4.214, 1.749, 23.4], [6.276, 3.153, 23.502], [6.216, 4.535, 21.456], [4.228, 6.025, 17.308], [4.217, 7.395, 19.376], [6.253, 9.084, 19.394], [6.314, 10.405, 17.141], [4.246, 6.048, 21.457], [4.33, 7.499, 23.481], [6.273, 9.061, 23.491], [6.203, 10.603, 21.559], [8.383, 0.201, 25.514], [8.32, 1.783, 27.608], [2.161, 3.158, 27.682], [2.215, 4.629, 25.479], [8.385, 0.22, 29.707], [0.003, 1.805, 31.79], [2.137, 3.087, 31.772], [2.206, 4.649, 29.867], [8.391, 6.05, 25.522], [0.009, 7.576, 27.647], [2.172, 9.052, 27.672], [2.11, 10.609, 25.575], [8.386, 6.051, 29.752], [8.311, 7.67, 31.8], [2.139, 9.008, 31.684], [2.212, 10.73, 29.709], [4.244, 0.194, 25.526], [4.331, 1.631, 27.722], [6.271, 3.151, 27.652], [6.204, 4.525, 25.572], [4.252, 0.217, 29.74], [4.214, 1.702, 31.696], [6.294, 3.073, 31.729], [6.219, 4.529, 29.717], [4.243, 6.048, 25.508], [4.217, 7.374, 27.598], [6.267, 9.045, 27.685], [6.304, 10.492, 25.481], [4.25, 6.049, 29.688], [4.34, 7.557, 31.629], [6.291, 9.065, 31.766], [6.213, 10.604, 29.833]]}, "run_times": ["r²SCAN+rVV10 relaxation of a strained layer in VASP, 2 runs (32 atoms): 1,147 to 1,964 s each on 16 vCPUs (AMD EPYC).", "r²SCAN and HSE06 levels of a strained layer in VASP, 2 runs (32 atoms): 1,019 to 1,428 s each on 16 vCPUs (AMD EPYC, Intel Xeon).", "r²SCAN levels of a strained layer, without and with spin–orbit coupling, in VASP, 2 runs (32 atoms): 605 to 623 s each on 16 vCPUs (AMD EPYC).", "r²SCAN relaxation of the superlattice in VASP (128 atoms): 5,321 s on 60 vCPUs (Intel Xeon)."]}